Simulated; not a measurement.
{"material": "PdSi on GaAs(110)", "family": "semiconductors under one contact", "design": {"semiconductor": "GaAs", "face": "(110)", "contact": "PdSi"}, "name": "PdSi on GaAs(110)", "semiconductor": "GaAs", "semiconductor_face": "(110)", "contact": "PdSi", "contact_structure": "MnP type", "contact_space_group": "Pnma", "spin": "none, so any magnetic order is left out", "terminating_element": null, "segregated_element": null, "method": "Periodic cells of alternating semiconductor and contact, each with two interfaces and its own orientation of the contact, which takes the strain. The learned potential PET-MAD chose each cell's endings and arrangement. Our DFT code then relaxed all but the semiconductor's middle in r²SCAN (PAW, 480 eV). A barrier joins r²SCAN's Fermi level to the bulk's HSE06 band edges through the electrostatic potential in that middle, with spin–orbit coupling in the valence edge. It and the interface energy are means of the cell's two interfaces. The interface energy is against the bulk semiconductor and the strained contact, whose strain energy is the learned potential's, at the chemical potentials given, which are in the middle of any range that is left free, and against the pure element for any added atoms. That with no reservoir has each cell at the potentials that favour it least, of those that the two crystals allow. A relaxation has settled once its forces are under 0.12 eV/Å and the next step promises under 0.03 eV, or once they are under 0.35 eV/Å and two steps have gained under 0.03 eV.", "check_against_measurements": {"summary": "The calculated electron barriers were compared with 84 published values, for cleanly laid metals and a few silicides on 16 semiconductors, and their difference between two semiconductors under one contact was 0.42 eV off (root mean square), or 0.38 eV without two partly finished cases. Diamond, SiC, GaN and ZnO were then set aside, as their barriers had been 0.6 to 1.2 eV off in separate checks of changing the contact, and on the other eleven it was 0.30 eV off, against 0.58 eV for predicting none, with barriers that were 0.16 eV too low on average, and nearly 0.4 eV on ZnS, ZnTe and CdTe. The difference between two contacts on one III–V crystal was worse than predicting none, and so was that between two nitrides or other such compounds on Si or Ge. On Ge, counting a later comparison, six of the seven contacts that were calculated under 0.35 eV measure 0.49 to 0.60. The ordered alloys, InAs, GaSb, AlSb, AlP, BP, BAs, BeTe, CdSe, the polar faces of CdS, compound contacts on any of these but Si and Ge, hole barriers, interface energies and the effect of changing the face are unchecked.", "properties": {"electron barrier": {"bar": "missed, with an error in a change of 0.42 eV, against a bar of 0.40 and 1.50 for predicting no change, once two partly finished cases are counted", "least_change_taken_as_resolved": "0.45 eV"}}, "failed": {"a barrier's change between two contacts on one III–V crystal": "an error in a change of 0.22 eV, against a bar of 0.40 and 0.17 for predicting no change", "a barrier's change between two nitrides or other such compounds on Si or Ge": "an error in a change of 0.36 eV, against a bar of 0.40 and 0.26 for predicting no change"}}, "notes": ["with one cell, the barrier is that of the arrangement found, and another search could give a different one", "arsenic's chemical potential is against its layers as r²SCAN relaxed them, which lie much further apart than in grey arsenic", "every interface is clean and at 0 K; the search lets the outer 3 to 4 Å of each crystal mix, which for a reactive metal can take up most or all of the contact, as that may be only 11 Å thick", "the search is short and can miss the lowest arrangement, and the barriers have no image lowering or band bending", "the k-mesh is shifted to leave out the zone's centre, so states at a band's very edge aren't sampled; a negative barrier means that the Fermi level lies in the band, and its size is rough", "VASP supplied the band edges' small steps from the k-mesh to the true extrema, and the spin–orbit shift"], "electron_barrier_eV": 0.77, "hole_barrier_eV": 0.46, "hse06_band_gap_eV": 1.23, "interface_energy_J_per_m2": 0.85, "interface_energy_with_no_reservoir_J_per_m2": 1.2, "values_are": "means over the cells", "cells_without_a_result": 0, "barrier_standard_error_eV": 0.14, "barrier_standard_error_is": "from the 0.14 eV by which such a contact's cells usually scatter", "chemical_potentials_against_the_elements_eV": {"Ga": -0.45, "As": -0.45, "Pd": -0.51, "Si": -0.51}, "cells": [{"contact_face": "(010)", "contact_strains_percent": [1.6, -1.9], "area_angstrom2": 68.2, "formula": "As39Ga40Pd33Si28", "electron_barrier_eV": 0.77, "hole_barrier_eV": 0.46, "interface_energy_J_per_m2": 0.85, "k_mesh": [6, 2, 1], "largest_force_eV_per_angstrom": 0.085, "relaxation_settled": true, "thickest_mixed_layer_angstrom": 0.0, "contact_atoms": 61, "contact_atoms_over_3.6_angstrom_from_the_semiconductors": 43, "structure_from_the_learned_potential": {"lattice_angstrom": [[0.0, 5.671, 0.0], [-12.029, 0.0, 0.0], [1.434, -1.699, 40.136]], "species": ["Pd", "Pd", "Pd", "Pd", "Si", "Si", "Si", "Si", "Pd", "Pd", "Pd", "Pd", "Si", "Si", "Pd", "Ga", "Ga", "Ga", "As", "As", "As", "As", "As", "Ga", "As", "Ga", "Ga", "Ga", "Ga", "Ga", "As", "As", "As", "Ga", "As", "Ga", "As", "Ga", "As", "Ga", "As", "Ga", "As", "Ga", "As", "Ga", "As", "Ga", "As", "Ga", "As", "Ga", "As", "Ga", "As", "Ga", "As", "Ga", "As", "Ga", "As", "Ga", "As", "Ga", "As", "Ga", "As", "Ga", "As", "Ga", "As", "Ga", "As", "Ga", "As", "As", "As", "As", "Ga", "Ga", "Ga", "Ga", "Ga", "Ga", "As", "As", "As", "Ga", "As", "Ga", "As", "As", "Ga", "Ga", "Pd", "Pd", "Si", "Si", "Pd", "Pd", "Si", "Si", "Si", "Pd", "Si", "Pd", "Pd", "Pd", "Si", "Si", "Si", "Si", "Pd", "Pd", "Pd", "Pd", "Pd", "Pd", "Si", "Si", "Si", "Si", "Pd", "Pd", "Si", "Si", "Si", "Si", "Pd", "Pd", "Pd", "Pd", "Pd", "Pd", "Si", "Si", "Si", "Si", "Pd", "Pd"], "cartesian_positions_angstrom": [[-7.468, 4.384, -15.936], [-2.262, 1.547, -15.774], [-8.126, 1.46, -15.795], [-1.592, 4.411, -15.722], [-9.651, 3.352, -15.678], [-12.002, 0.603, -15.662], [-3.82, 3.432, -15.692], [-5.895, 0.593, -15.714], [-10.365, 1.582, -14.212], [-11.108, 4.436, -14.24], [-4.565, 1.703, -14.144], [-5.291, 4.511, -14.134], [-8.857, 5.366, -14.12], [-3.085, 5.484, -13.932], [-0.991, 0.645, -13.427], [-5.98, 2.709, -12.29], [-10.125, 2.898, -12.105], [-1.863, 2.542, -12.068], [-8.002, 4.245, -12.136], [-3.808, 4.13, -11.991], [-0.171, 4.363, -11.97], [-6.002, 1.428, -10.138], [-10.028, 1.438, -10.088], [-8.011, 5.681, -10.103], [-1.996, 1.407, -9.913], [-3.98, 5.673, -10.011], [0.004, 5.693, -9.915], [-6.029, 2.817, -8.058], [-9.996, 2.819, -8.038], [-2.021, 2.872, -7.974], [-8.013, 4.271, -8.067], [-4.039, 4.252, -8.018], [-12.005, 4.222, -7.979], [0.0, 0.0, -6.015], [-2.005, 1.418, -6.015], [-8.019, 0.0, -6.015], [-10.024, 1.418, -6.015], [-4.01, 0.0, -6.015], [-6.015, 1.418, -6.015], [-10.024, 2.835, -4.01], [0.0, 4.253, -4.01], [-6.015, 2.835, -4.01], [-8.019, 4.253, -4.01], [-2.005, 2.835, -4.01], [-4.01, 4.253, -4.01], [-8.019, 0.0, -2.005], [-10.024, 1.418, -2.005], [-4.01, 0.0, -2.005], [-6.015, 1.418, -2.005], [0.0, 0.0, -2.005], [-2.005, 1.418, -2.005], [-6.015, 2.835, 0.0], [-8.019, 4.253, 0.0], [-2.005, 2.835, 0.0], [-4.01, 4.253, 0.0], [-10.024, 2.835, 0.0], [-12.029, 4.253, 0.0], [-4.01, 0.0, 2.005], [-6.015, 1.418, 2.005], [0.0, 0.0, 2.005], [-2.005, 1.418, 2.005], [-8.019, 0.0, 2.005], [-10.024, 1.418, 2.005], [-2.005, 2.835, 4.01], [-4.01, 4.253, 4.01], [-10.024, 2.835, 4.01], [-12.029, 4.253, 4.01], [-6.015, 2.835, 4.01], [-8.019, 4.253, 4.01], [0.0, 0.0, 6.015], [-2.005, 1.418, 6.015], [-8.019, 0.0, 6.015], [-10.024, 1.418, 6.015], [-4.01, 0.0, 6.015], [-6.015, 1.418, 6.015], [-8.041, 4.248, 8.011], [-4.007, 4.246, 8.031], [-12.021, 4.258, 8.034], [-6.024, 2.849, 8.005], [-10.036, 2.823, 8.029], [-1.993, 2.835, 8.025], [-8.071, 5.676, 10.001], [-4.008, 5.705, 10.013], [-11.982, 5.677, 10.049], [-6.05, 1.376, 9.966], [-1.981, 1.383, 10.012], [-10.021, 1.481, 10.089], [-6.147, 2.908, 11.821], [-4.019, 4.169, 11.956], [-2.002, 2.741, 12.025], [-8.016, 4.441, 12.102], [-0.037, 4.303, 12.141], [-9.976, 2.891, 12.159], [-8.646, 1.691, 13.994], [-6.864, 5.498, 14.164], [-11.894, 2.592, 14.191], [-2.116, 1.605, 14.188], [-4.605, 4.507, 14.223], [-0.622, 5.414, 14.332], [-6.134, 2.623, 14.368], [-1.385, 3.63, 15.764], [-5.351, 0.827, 15.749], [-11.322, 0.961, 15.851], [-3.038, 5.548, 15.803], [-7.561, 3.836, 15.82], [-3.692, 2.708, 15.804], [-9.09, 5.687, 16.023], [-9.753, 2.811, 16.105], [-4.448, 4.551, 17.527], [-10.517, 4.589, 17.59], [-2.331, 1.724, 17.55], [-8.307, 1.714, 17.61], [-0.06, 2.703, 17.659], [-6.041, 2.699, 17.474], [-0.76, 5.532, 17.525], [-6.728, 5.531, 17.613], [-3.034, 5.575, 19.265], [-9.052, 5.56, 19.29], [-11.355, 0.855, 19.278], [-5.326, 0.9, 19.274], [-1.48, 3.728, 19.301], [-7.454, 3.683, 19.255], [-3.774, 2.74, 19.269], [-9.763, 2.727, 19.292], [-4.487, 4.578, 20.968], [-10.483, 4.564, 21.014], [-2.311, 1.736, 20.97], [-8.375, 1.74, 21.037], [-0.018, 2.713, 20.991], [-6.051, 2.706, 21.015], [-0.746, 5.55, 21.011], [-6.782, 5.553, 20.962], [-3.051, 5.569, 22.653], [-9.086, 5.575, 22.729], [-11.395, 0.91, 22.793], [-5.326, 0.846, 22.697], [-1.464, 3.722, 22.699], [-7.509, 3.743, 22.659], [-3.724, 2.729, 22.651], [-9.786, 2.731, 22.81]]}, "structure_relaxed_in_r2scan": {"lattice_angstrom": [[0.0, 5.671, 0.0], [-12.029, 0.0, 0.0], [1.401, -1.708, 40.118]], "species": ["Pd", "Pd", "Pd", "Pd", "Si", "Si", "Si", "Si", "Pd", "Pd", "Pd", "Pd", "Si", "Si", "Pd", "Ga", "Ga", "Ga", "As", "As", "As", "As", "As", "Ga", "As", "Ga", "Ga", "Ga", "Ga", "Ga", "As", "As", "As", "Ga", "As", "Ga", "As", "Ga", "As", "Ga", "As", "Ga", "As", "Ga", "As", "Ga", "As", "Ga", "As", "Ga", "As", "Ga", "As", "Ga", "As", "Ga", "As", "Ga", "As", "Ga", "As", "Ga", "As", "Ga", "As", "Ga", "As", "Ga", "As", "Ga", "As", "Ga", "As", "Ga", "As", "As", "As", "As", "Ga", "Ga", "Ga", "Ga", "Ga", "Ga", "As", "As", "As", "Ga", "As", "Ga", "As", "As", "Ga", "Ga", "Pd", "Pd", "Si", "Si", "Pd", "Pd", "Si", "Si", "Si", "Pd", "Si", "Pd", "Pd", "Pd", "Si", "Si", "Si", "Si", "Pd", "Pd", "Pd", "Pd", "Pd", "Pd", "Si", "Si", "Si", "Si", "Pd", "Pd", "Si", "Si", "Si", "Si", "Pd", "Pd", "Pd", "Pd", "Pd", "Pd", "Si", "Si", "Si", "Si", "Pd", "Pd"], "cartesian_positions_angstrom": [[-7.441, 4.38, -15.895], [-2.227, 1.562, -15.719], [-8.052, 1.476, -15.745], [-1.586, 4.417, -15.705], [-9.637, 3.363, -15.694], [-11.973, 0.596, -15.653], [-3.792, 3.442, -15.718], [-5.868, 0.574, -15.735], [-10.341, 1.603, -14.232], [-11.033, 4.444, -14.18], [-4.621, 1.741, -14.183], [-5.234, 4.555, -14.098], [-8.836, 5.394, -14.097], [-3.08, 5.592, -13.822], [-0.95, 0.617, -13.442], [-5.998, 2.668, -12.298], [-10.162, 2.911, -12.102], [-1.907, 2.489, -12.081], [-8.006, 4.235, -12.13], [-3.83, 4.12, -11.954], [-0.25, 4.327, -11.962], [-6.013, 1.437, -10.124], [-10.048, 1.43, -10.099], [-8.017, 5.679, -10.113], [-2.02, 1.395, -9.889], [-4.01, 5.674, -10.001], [-0.017, 5.676, -9.936], [-6.035, 2.819, -8.056], [-10.003, 2.817, -8.047], [-2.026, 2.871, -7.979], [-8.022, 4.273, -8.066], [-4.045, 4.249, -8.009], [-12.011, 4.224, -7.982], [0.0, 0.0, -6.015], [-2.005, 1.418, -6.015], [-8.019, 0.0, -6.015], [-10.024, 1.418, -6.015], [-4.01, 0.0, -6.015], [-6.015, 1.418, -6.015], [-10.024, 2.835, -4.01], [0.0, 4.253, -4.01], [-6.015, 2.835, -4.01], [-8.019, 4.253, -4.01], [-2.005, 2.835, -4.01], [-4.01, 4.253, -4.01], [-8.019, 0.0, -2.005], [-10.024, 1.418, -2.005], [-4.01, 0.0, -2.005], [-6.015, 1.418, -2.005], [0.0, 0.0, -2.005], [-2.005, 1.418, -2.005], [-6.015, 2.835, 0.0], [-8.019, 4.253, 0.0], [-2.005, 2.835, 0.0], [-4.01, 4.253, 0.0], [-10.024, 2.835, 0.0], [-12.029, 4.253, 0.0], [-4.01, 0.0, 2.005], [-6.015, 1.418, 2.005], [0.0, 0.0, 2.005], [-2.005, 1.418, 2.005], [-8.019, 0.0, 2.005], [-10.024, 1.418, 2.005], [-2.005, 2.835, 4.01], [-4.01, 4.253, 4.01], [-10.024, 2.835, 4.01], [-12.029, 4.253, 4.01], [-6.015, 2.835, 4.01], [-8.019, 4.253, 4.01], [0.0, 0.0, 6.015], [-2.005, 1.418, 6.015], [-8.019, 0.0, 6.015], [-10.024, 1.418, 6.015], [-4.01, 0.0, 6.015], [-6.015, 1.418, 6.015], [-8.039, 4.253, 8.016], [-4.004, 4.248, 8.02], [-12.015, 4.268, 8.043], [-6.022, 2.856, 8.005], [-10.036, 2.829, 8.031], [-1.986, 2.844, 8.016], [-8.069, 5.697, 9.996], [-4.002, 5.707, 9.994], [-11.973, 5.684, 10.068], [-6.04, 1.383, 9.966], [-1.972, 1.386, 9.993], [-10.018, 1.502, 10.097], [-6.165, 2.9, 11.846], [-4.01, 4.172, 11.917], [-2.004, 2.746, 12.001], [-8.013, 4.461, 12.081], [-0.019, 4.277, 12.14], [-9.948, 2.886, 12.197], [-8.6, 1.688, 14.028], [-6.863, 5.49, 14.197], [-11.917, 2.577, 14.194], [-2.114, 1.551, 14.141], [-4.603, 4.503, 14.176], [-0.574, 5.399, 14.346], [-6.142, 2.618, 14.381], [-1.382, 3.635, 15.784], [-5.303, 0.837, 15.728], [-11.33, 0.981, 15.872], [-3.036, 5.536, 15.763], [-7.567, 3.838, 15.831], [-3.652, 2.714, 15.741], [-9.133, 5.682, 16.053], [-9.744, 2.811, 16.093], [-4.423, 4.526, 17.507], [-10.554, 4.565, 17.607], [-2.36, 1.725, 17.542], [-8.278, 1.723, 17.608], [-0.066, 2.692, 17.663], [-6.006, 2.686, 17.456], [-0.774, 5.53, 17.501], [-6.707, 5.523, 17.538], [-3.05, 5.587, 19.23], [-9.051, 5.577, 19.236], [-11.364, 0.87, 19.268], [-5.344, 0.91, 19.25], [-1.48, 3.758, 19.305], [-7.436, 3.714, 19.215], [-3.762, 2.744, 19.295], [-9.741, 2.741, 19.299], [-4.48, 4.574, 20.952], [-10.456, 4.56, 21.009], [-2.314, 1.702, 20.972], [-8.373, 1.7, 21.034], [-0.03, 2.704, 20.964], [-6.074, 2.699, 20.984], [-0.73, 5.54, 21.011], [-6.776, 5.533, 20.956], [-3.052, 5.572, 22.67], [-9.089, 5.589, 22.761], [-11.396, 0.925, 22.805], [-5.33, 0.853, 22.683], [-1.459, 3.729, 22.683], [-7.498, 3.766, 22.651], [-3.741, 2.745, 22.623], [-9.784, 2.752, 22.756]]}}], "notes_on_the_results": {"notes": ["the search could add or remove atoms at the chemical potentials given, as if from a reservoir, and the interface energy includes what that gained; had the two crystals been their only source, with pure elements left over, the same cells would give 1.20 J/m², or less if those elements reacted in turn", "the calculated gap is 0.2 to 0.4 eV narrower than the measured one"]}, "run_times": ["structure search with the learned potential PET-MAD (140 atoms): 820 s on 16 vCPUs (AMD EPYC).", "r²SCAN relaxation in our DFT code (140 atoms): 156 s on 16 vCPUs (AMD EPYC).", "r²SCAN single point in our DFT code (140 atoms): 1,251 s on 16 vCPUs (AMD EPYC)."]}